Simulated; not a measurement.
{"formula": "CeIrI", "space_group": "P-3m1", "property": "a calculation that gave no result", "of": {"calculation": "magnetocrystalline anisotropy", "settings": {"functional": "r2SCAN", "self-consistent": false}}, "method": {"name": "magnetocrystalline anisotropy, for the crystal as relaxed in r²SCAN+rVV10", "program": "dft"}, "notes": ["The remaining notes are on the crystal's structure and ground state.", "r²SCAN leaves the 4f electron of trivalent Ce at the Fermi level, which can make an insulator a metal. A partly filled 4f shell has several states in r²SCAN, and a calculation can end in one that is up to 0.1 eV per atom above the lowest.", "Without a U, r²SCAN+rVV10 can turn an insulating oxide or halide with moments into a metal.", "r²SCAN+rVV10 can give a metal moments that are too large, or that the real one lacks, and can choose the wrong order."], "caution": "The crystal's structure or ground state is in some doubt; see the notes after the results.", "structure": {"cell": {"a": 4.338, "c": 11.415}, "sites": [["Ce", "2c", 0, 0, 0.1644], ["Ir", "2d", "1/3", "2/3", 0.0036], ["I", "2d", "1/3", "2/3", 0.6479]], "relaxed_in": "r²SCAN+rVV10", "starting_structure": "a calculated one, made by putting other elements into a structure from the Materials Project or the Crystallography Open Database and relaxing it with the learned potential PET-OMat"}, "ground_state": {"method": "r²SCAN+rVV10", "program": "dft", "energy_above_hull_meV_per_atom": 18, "magnetic_order": "antiferromagnetic", "kind_of_order_is_decided_in_this_method": false}, "notes_on_the_results": {"notes": ["The anisotropy is not settled, since the spins' response to spin–orbit coupling could not be solved.", "The remaining notes are on the crystal's structure and ground state.", "The magnetic order is undecided, since the states that were compared may fill their orbitals differently.", "Spin–orbit coupling takes the ground state's density of states at the Fermi level from 0.38 to 0.59 per eV per atom. So large a change may come from a sharp peak, and is then unreliable."]}, "run_times": {"this_calculation": ["r²SCAN single point with force-theorem magnetic anisotropy, stopped by an error (12 atoms, 144 k-points, spin-polarised): 76 s on 16 vCPUs (Intel Xeon)."]}}